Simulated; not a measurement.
{"formula": "BaSn2O3", "space_group": "Pnn2", "property": "Bader charges", "method": {"name": "r²SCAN, with Bader's analysis of the density", "program": "our DFT code", "known_error": "In our tests on over 100 crystals, our DFT code's and VASP's mean charges of an element differed by 0.01 e in the median, and by about 0.3 e at most, in perchlorates, where our DFT code's match a calculation with all the electrons."}, "notes": ["A Bader charge is not an oxidation state: in a salt it's usually smaller, and in an alloy it also counts how the atoms share the space.", "Our own script averages the atoms' charges, and gives any maximum of the density on a bond between two like atoms of a non-metal or metalloid to those atoms.", "The values leave out spin–orbit coupling."], "caution": "The crystal's structure or ground state is in some doubt; see the notes after the results.", "structure": {"cell": {"a": 5.822, "b": 10.691, "c": 8.25}, "sites": [["Ba", "2a", 0, 0, 0], ["Ba", "2a", 0, 0, 0.4931], ["Sn", "4c", 0.0041, 0.3203, 0.7409], ["Sn", "4c", 0.0288, 0.3261, 0.2202], ["O", "4c", 0.087, 0.3442, 0.977], ["O", "4c", 0.1229, 0.8618, 0.7579], ["O", "4c", 0.1496, 0.1411, 0.2463]], "relaxed_in": "r²SCAN", "starting_structure": "a calculated one from the Open Quantum Materials Database"}, "values": {"mean_charges_e": {"Ba": 1.6, "Sn": 1.25, "O": -1.37}, "mean_basin_volumes_Å3": {"Ba": 26.6, "Sn": 26.5, "O": 16.3}}, "ground_state": {"method": "r²SCAN", "program": "our DFT code", "energy_above_hull_meV_per_atom": 98, "magnetic_order": "none"}, "notes_on_the_results": {"notes": ["The remaining notes are on the crystal's structure and ground state.", "Another structure of this formula, one from OQMD in space group C2/c, lies 15 meV per atom below the crystal.", "At its size, the gap in r²SCAN is typically 20 to 40% too narrow, by our tests, and can be under half the real one."]}, "run_times": {"this_property": ["Our DFT code, r²SCAN single point with Bader charges (24 atoms, 80 k-points): 24 s on 16 vCPUs (AMD EPYC)."]}}